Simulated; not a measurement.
{"formula": "ScIn2CrO6", "space_group": "R3", "property": "electronic permittivity and Born charges", "method": {"name": "HSE06 perturbation theory, with the ions held, on the structure from r²SCAN+U (U = 1 eV on Cr), in its magnetic order and averaged over that order's domains", "program": "dft", "known_error": "In our tests of HSE06 on 15 magnetic insulators, beside four in which it gave no value or didn't finish, the electronic permittivity was typically 6% from the measured one, and no crystal's mean error was much over 10%, except in two compounds of Eu, whose values were 20 and 51% too high."}, "notes": ["The indices and the reflectance, at normal incidence, hold well below the gap and above the vibrations, and the polarisability is by Clausius and Mossotti's relation. A single permittivity is a mean over directions, and the single index and the reflectance follow from the mean electronic permittivity. The principal indices are listed lowest first, and the birefringence is their spread.", "Tensors have x along a and y in the plane of a and b, and a Born tensor is that of the atom at its site's listed position, with a row for each direction of the field. An element's sites are numbered in the structure's order.", "The structure's stability wasn't tested in HSE06.", "The remaining notes are on the crystal's structure and ground state.", "In our tests on oxides, the gap in r²SCAN with a U missed measured ones by 0.5 eV on average, and was about as often too wide as too narrow.", "r²SCAN+U can choose the wrong magnetic order, or give one to a crystal that really has none."], "structure": {"cell": {"a": 5.332, "c": 14.174}, "sites": [["Sc", "3a", 0, 0, 0], ["In", "3a", 0, 0, 0.2127], ["In", "3a", 0, 0, 0.7185], ["Cr", "3a", 0, 0, 0.5075], ["O", "9b", 0.0116, 0.6329, 0.7696], ["O", "9b", 0.0216, 0.3021, 0.5993]], "relaxed_in": "r²SCAN+U (U = 1 eV on Cr)", "starting_structure": "a calculated one from the Alexandria database"}, "values": {"electronic_permittivity": 4.34, "refractive_index": 2.08, "principal_refractive_indices": [2.049, 2.101, 2.101], "birefringence": 0.052, "reflectance_below_the_gap": 0.124, "electronic_polarisability_Å3_per_formula_unit": 14.6, "electronic_permittivity_tensor": [[4.41, 0, 0], [0, 4.41, 0], [0, 0, 4.2]], "born_charges_e": [{"site": "Sc", "mean": 4.0, "tensor": [[4.03, -0.09, 0], [0.09, 4.03, 0], [0, 0, 3.93]]}, {"site": "In1", "mean": 3.37, "tensor": [[3.5, 0.12, 0], [-0.12, 3.5, 0], [0, 0, 3.12]]}, {"site": "In2", "mean": 3.41, "tensor": [[3.38, -0.07, 0], [0.07, 3.38, 0], [0, 0, 3.46]]}, {"site": "Cr", "mean": 3.28, "tensor": [[3.3, -0.06, 0], [0.06, 3.3, 0], [0, 0, 3.26]]}, {"site": "O1", "mean": -2.32, "tensor": [[-2.46, -0.19, 0.33], [-0.23, -2.23, 0.6], [0.3, 0.68, -2.28]]}, {"site": "O2", "mean": -2.36, "tensor": [[-2.07, 0.07, -0.26], [0.04, -2.71, -0.6], [-0.42, -0.66, -2.31]]}]}, "ground_state": {"method": "r²SCAN+U", "program": "dft", "energy_above_hull_meV_per_atom": 54, "magnetic_order": "antiferromagnetic"}, "run_times": {"this_property": ["HSE06 single point (20 atoms, 24 k-points, spin-polarised): 73 s on 16 vCPUs (Intel Xeon).", "HSE06 DFPT permittivity and Born charges with their ground state (20 atoms, 24 k-points, further k-points of its own for the field's response, spin-polarised): 14 min on 32 vCPUs (Intel Xeon).", "Together these used 7.7 vCPU-hours."]}}